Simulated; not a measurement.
{"material": "amorphous SiO₂/largely crystalline HfO₂ with an oxide layer of 75% Be and 25% Ta", "family": "dipole layers between amorphous silica and largely crystalline hafnia", "design": {"dopant": "Be", "codopant": "Ta", "share": 25}, "added_cations_1e14_per_cm2": {"Be": 5.44, "Ta": 1.81}, "method": "Learned potentials made this structure. NEP89 quenched the two films, and PET-MAD relaxed them, and then, with every mass set to 25 u, melted the middle of the stack at 5000 K, held it at 3200 K for 4.5 ps, cooled it to 1400 K in 9 ps and then to 100 K, and relaxed it. r²SCAN at 500 eV (PAW, Γ point, dipole correction) then relaxed it for up to 12 steps, towards 0.12 eV/Å. Atoms tagged 0 stayed where the potentials put them, and those tagged 2 moved as one body. The undoped stacks' and crystalline oxides' values were calculated beforehand in the DFT code, with the same PAW files. A threshold shift is the vacuum step of a blank, which is the same stack with a layer of HfO₂, less this stack's.", "check_against_measurements": "This method missed its check: for six elements, differences between mean shifts were 0.32 V off, where 0.25 was allowed and predicting no change gives 0.44. That supports a large change's direction, and not its size. The other quantities are unchecked. No measured shift was compared for Be.", "limits": "There is no silicon channel, gate metal or fixed charge, and the layer was put at the interface by hand. The potentials have no explicit long-range electrostatics. PET-MAD's energies favour large dipoles more than r²SCAN's do, so it probably exaggerates differences between layers. The slab's free faces can set its gap. The melt's height is fixed by an assumed volume for each oxide, which the added thickness mostly repeats.", "note": "This is one small glass. Its step scatters from glass to glass by 0.6 to 1.2 V, depending on the layer, so only the mean of many is a prediction. A state's shares are as the DFT code divides it among the atoms, and another division would give other shares.", "zero_of_the_shifts": "The blank only adds HfO₂ to HfO₂, which should shift nothing, yet its vacuum step lies 0.26 ± 0.05 V from that of the stack with no layer, for an unknown cause. So the zero of these shifts is unsure by about that much, and those from the blank were mostly more negative than the measured ones.", "threshold_shift_of_all_cells_V": {"mean": 0.172, "standard_error": 0.075, "cells": 128, "mean_from_the_stack_with_no_layer": 0.437}, "r2SCAN": {"vacuum_step_hafnia_less_silica_eV": -1.73, "slab_gap_eV": 4.09, "highest_filled_state_shares": {"O": 0.95, "Si": 0.01, "Hf": 0.02, "Be": 0.02, "Ta": 0.01}, "lowest_empty_state_shares": {"O": 0.4, "Si": 0.0, "Hf": 0.56, "Be": 0.0, "Ta": 0.04}, "threshold_shift_V": 0.112, "largest_force_left_eV_per_angstrom": 0.107, "dopants": {"Be": {"effective_coordination_number": 3.05, "oxygen_bond_angstrom": 1.569, "share_of_its_oxygens_on_Si": 0.5, "share_of_its_oxygens_on_Hf": 0.31}, "Ta": {"effective_coordination_number": 4.95, "oxygen_bond_angstrom": 1.939, "share_of_its_oxygens_on_Si": 0.36, "share_of_its_oxygens_on_Hf": 0.45}}, "Si_O_Si_bridges": 40, "oxygens_on_one_Si": 17, "O_O_bonds": 0}, "structure_from_the_learned_potentials": {"cell_angstrom": [10.5, 10.5, 28.0], "elements": "O O O O O O Si Si O Si Si O Si Si O O O Si O O O O O Si O Si O O O O O O Si O O Si Si Si O Si O O O O Si O O O Si O O Si Si Si O Si O O O Si O Si O O O Si O O O Si O O O Hf O Hf O O Hf O O O O O Hf Hf O O O O O O Hf O Hf O O O O Hf O O O O O O Hf Hf Hf Hf O O Hf O O O Hf Hf O O O Hf O O O Hf Hf Hf O Hf O O O Hf Hf O O Hf O O O O O Hf O Be O O Ta O O O O Be Be O Be Ta Be Be O O O", "tags": "0100101101011100000011111000011001011101100101010000111000100011111111112112211222121222121121121111222111121211222221222121222221211211121121111111111111111111111", "positions_angstrom": [[6.141, 8.973, 7.315], [10.281, 4.074, 11.321], [9.391, 1.949, 9.075], [10.166, 5.298, 6.269], [1.02, 7.823, 9.91], [6.963, 2.756, 8.428], [8.332, 3.202, 9.196], [10.498, 8.898, 13.909], [1.742, 6.793, 5.497], [4.548, 8.893, 10.535], [8.683, 5.002, 6.875], [7.025, 6.155, 10.398], [8.824, 3.938, 11.998], [3.673, 8.666, 17.46], [5.403, 3.307, 6.47], [3.148, 7.397, 7.674], [1.824, 9.548, 7.998], [3.17, 6.574, 6.269], [3.683, 3.306, 8.448], [4.172, 9.455, 9.064], [5.886, 9.722, 10.935], [9.776, 1.696, 15.278], [9.297, 7.342, 11.219], [3.566, 3.638, 10.067], [4.75, 7.274, 10.28], [0.199, 6.823, 6.02], [8.494, 9.266, 6.591], [4.538, 7.1, 5.541], [6.724, 8.22, 5.02], [1.832, 3.744, 12.873], [3.352, 9.105, 11.573], [7.877, 6.436, 6.654], [0.592, 8.653, 8.585], [2.158, 4.389, 10.31], [10.077, 9.801, 9.069], [8.971, 0.405, 9.613], [0.394, 7.478, 11.349], [6.752, 0.332, 11.766], [7.638, 0.006, 8.829], [7.858, 6.695, 11.708], [5.838, 5.336, 17.024], [3.407, 5.007, 6.521], [8.854, 4.558, 8.449], [1.136, 6.195, 11.97], [5.357, 8.448, 5.958], [8.283, 5.358, 12.539], [4.016, 9.436, 6.3], [3.699, 9.568, 16.04], [8.147, 7.855, 5.809], [7.968, 3.675, 6.19], [6.979, 1.038, 6.482], [7.304, 10.127, 7.303], [0.712, 1.005, 15.46], [5.499, 5.902, 9.905], [8.344, 0.336, 11.148], [4.506, 4.257, 7.436], [0.11, 7.644, 7.421], [5.345, 5.358, 8.35], [6.661, 10.242, 13.341], [3.329, 9.028, 7.749], [9.567, 7.525, 5.041], [6.842, 2.643, 6.818], [7.947, 3.459, 10.735], [9.048, 7.939, 17.072], [6.186, 1.805, 11.795], [8.945, 3.067, 14.906], [3.707, 2.422, 11.16], [0.265, 7.476, 14.621], [4.812, 4.58, 10.644], [1.256, 4.608, 11.647], [0.756, 8.775, 12.381], [8.917, 2.819, 17.553], [10.422, 3.56, 22.978], [0.028, 9.299, 17.727], [10.442, 7.842, 19.165], [10.42, 10.25, 21.453], [5.171, 9.132, 21.165], [6.026, 0.644, 16.657], [5.117, 6.388, 18.761], [5.17, 6.41, 20.966], [5.171, 3.881, 21.156], [6.919, 3.561, 22.976], [3.698, 3.89, 15.979], [8.67, 9.136, 21.16], [5.134, 0.953, 18.766], [6.92, 4.999, 21.446], [10.423, 6.366, 22.918], [10.418, 1.117, 22.93], [6.728, 2.381, 18.741], [1.67, 9.131, 21.161], [10.466, 5.288, 19.395], [3.406, 5.117, 18.856], [1.67, 7.658, 22.55], [3.254, 0.163, 19.359], [7.163, 3.845, 17.476], [8.671, 3.886, 21.164], [5.022, 9.456, 18.134], [0.78, 10.061, 14.741], [8.698, 5.311, 17.477], [7.052, 9.375, 17.431], [5.178, 1.16, 20.969], [8.67, 6.413, 20.964], [3.418, 8.806, 22.98], [8.795, 10.461, 17.392], [6.913, 5.21, 19.337], [1.045, 0.647, 17.044], [9.662, 6.324, 15.757], [1.67, 2.412, 22.555], [8.657, 6.701, 18.905], [5.17, 7.66, 22.553], [0.79, 5.955, 17.118], [0.112, 2.55, 19.223], [10.423, 4.997, 21.447], [3.421, 6.364, 22.922], [1.675, 6.408, 20.964], [10.419, 8.808, 22.977], [3.42, 10.245, 21.452], [8.74, 1.353, 18.894], [6.92, 6.367, 22.921], [6.921, 8.809, 22.979], [8.672, 1.165, 20.969], [1.829, 1.537, 18.811], [1.672, 3.878, 21.16], [3.52, 7.707, 19.043], [3.422, 3.558, 22.977], [3.422, 4.996, 21.447], [8.67, 7.663, 22.548], [5.172, 2.413, 22.551], [3.423, 1.116, 22.921], [10.474, 4.067, 17.793], [1.667, 1.158, 20.972], [6.886, 7.656, 18.552], [7.051, 10.448, 19.293], [6.921, 10.251, 21.454], [5.202, 10.354, 15.021], [1.782, 0.746, 12.222], [4.473, 3.306, 13.386], [8.671, 2.412, 22.555], [1.931, 8.503, 17.527], [10.479, 0.012, 19.329], [6.925, 1.118, 22.929], [1.772, 3.252, 17.339], [3.765, 2.433, 18.406], [1.675, 6.755, 18.812], [8.969, 9.196, 13.844], [3.375, 3.844, 17.709], [1.874, 2.042, 14.918], [7.078, 7.7, 12.648], [2.83, 2.049, 12.994], [3.985, 0.804, 13.812], [8.844, 2.985, 13.288], [9.956, 4.286, 15.439], [7.468, 3.286, 15.543], [2.095, 9.762, 11.989], [7.564, 8.935, 13.397], [6.32, 8.621, 15.574], [2.413, 3.124, 15.908], [5.927, 6.637, 15.576], [5.147, 2.832, 12.056], [4.389, 4.263, 14.594], [4.943, 5.735, 14.372], [4.457, 7.268, 16.901], [7.719, 6.306, 15.208]]}, "structure_after_r2SCAN": {"cell_angstrom": [10.5, 10.5, 28.0], "elements": "O O O O O O Si Si O Si Si O Si Si O O O Si O O O O O Si O Si O O O O O O Si O O Si Si Si O Si O O O O Si O O O Si O O Si Si Si O Si O O O Si O Si O O O Si O O O Si O O O Hf O Hf O O Hf O O O O O Hf Hf O O O O O O Hf O Hf O O O O Hf O O O O O O Hf Hf Hf Hf O O Hf O O O Hf Hf O O O Hf O O O Hf Hf Hf O Hf O O O Hf Hf O O Hf O O O O O Hf O Be O O Ta O O O O Be Be O Be Ta Be Be O O O", "tags": "0100101101011100000011111000011001011101100101010000111000100011111111112112211222121222121121121111222111121211222221222121222221211211121121111111111111111111111", "positions_angstrom": [[6.141, 8.973, 7.315], [10.395, 3.923, 11.19], [9.391, 1.949, 9.075], [10.166, 5.298, 6.269], [0.998, 7.756, 9.868], [6.963, 2.756, 8.428], [8.336, 3.192, 9.176], [10.664, 8.71, 13.845], [1.742, 6.793, 5.497], [4.603, 8.796, 10.489], [8.683, 5.002, 6.875], [7.035, 6.103, 10.488], [8.963, 3.794, 11.916], [4.124, 8.405, 17.282], [5.403, 3.307, 6.47], [3.148, 7.397, 7.674], [1.824, 9.548, 7.998], [3.17, 6.574, 6.269], [3.683, 3.306, 8.448], [4.172, 9.455, 9.064], [6.028, 9.463, 10.902], [10.056, 1.419, 15.079], [9.288, 7.297, 11.269], [3.639, 3.579, 10.05], [4.741, 7.182, 10.228], [0.199, 6.823, 6.02], [8.494, 9.266, 6.591], [4.538, 7.1, 5.541], [6.724, 8.22, 5.02], [1.967, 3.612, 12.788], [3.443, 9.007, 11.562], [7.877, 6.436, 6.654], [0.592, 8.653, 8.585], [2.271, 4.382, 10.289], [10.077, 9.801, 9.069], [8.994, 0.395, 9.587], [0.397, 7.378, 11.304], [6.889, 0.115, 11.688], [7.638, 0.006, 8.829], [7.914, 6.551, 11.797], [6.298, 5.119, 16.764], [3.407, 5.007, 6.521], [8.854, 4.558, 8.449], [1.123, 6.081, 11.918], [5.357, 8.448, 5.958], [8.467, 5.2, 12.517], [4.016, 9.436, 6.3], [4.079, 9.375, 15.917], [8.147, 7.855, 5.809], [7.968, 3.675, 6.19], [6.979, 1.038, 6.482], [7.304, 10.127, 7.303], [1.003, 0.786, 15.32], [5.537, 5.83, 9.919], [8.472, 0.197, 11.128], [4.506, 4.257, 7.436], [0.11, 7.644, 7.421], [5.345, 5.358, 8.35], [6.86, 10.069, 13.262], [3.329, 9.028, 7.749], [9.567, 7.525, 5.041], [6.842, 2.643, 6.818], [7.962, 3.412, 10.72], [9.498, 7.661, 16.882], [6.274, 1.564, 11.628], [9.256, 2.808, 14.732], [3.793, 2.287, 11.03], [0.562, 7.272, 14.442], [4.906, 4.475, 10.631], [1.338, 4.501, 11.6], [0.826, 8.682, 12.288], [9.32, 2.554, 17.355], [10.894, 3.238, 22.739], [0.489, 9.008, 17.496], [10.915, 7.55, 18.941], [10.893, 9.929, 21.214], [5.643, 8.811, 20.926], [6.418, 0.438, 16.488], [5.598, 6.127, 18.496], [5.642, 6.089, 20.727], [5.644, 3.559, 20.917], [7.391, 3.24, 22.736], [4.107, 3.597, 15.824], [9.143, 8.814, 20.921], [5.594, 0.669, 18.531], [7.393, 4.678, 21.207], [10.895, 6.045, 22.679], [10.891, 0.796, 22.69], [7.176, 2.101, 18.569], [2.142, 8.809, 20.922], [10.946, 5.001, 19.17], [3.879, 4.831, 18.626], [2.142, 7.337, 22.31], [3.696, -0.157, 19.098], [7.573, 3.6, 17.312], [9.144, 3.564, 20.925], [5.511, 9.157, 17.933], [1.045, 9.808, 14.67], [9.149, 5.033, 17.3], [7.508, 9.1, 17.19], [5.65, 0.838, 20.73], [9.143, 6.091, 20.724], [3.89, 8.485, 22.741], [9.242, 10.181, 17.171], [7.346, 4.922, 19.103], [1.425, 0.429, 16.869], [10.082, 6.024, 15.573], [2.143, 2.09, 22.315], [9.127, 6.445, 18.688], [5.642, 7.338, 22.313], [1.236, 5.649, 16.886], [0.533, 2.253, 19.027], [10.895, 4.676, 21.207], [3.893, 6.042, 22.683], [2.147, 6.086, 20.725], [10.891, 8.486, 22.738], [3.893, 9.923, 21.212], [9.179, 1.064, 18.668], [7.392, 6.046, 22.682], [7.393, 8.487, 22.739], [9.144, 0.844, 20.73], [2.275, 1.253, 18.623], [2.145, 3.557, 20.921], [3.988, 7.417, 18.808], [3.894, 3.236, 22.738], [3.894, 4.675, 21.208], [9.142, 7.341, 22.309], [5.644, 2.092, 22.312], [3.895, 0.794, 22.682], [10.893, 3.766, 17.602], [2.139, 0.837, 20.732], [7.356, 7.387, 18.327], [7.519, 10.157, 19.053], [7.393, 9.929, 21.214], [5.476, 10.25, 14.867], [1.891, 0.626, 12.156], [4.666, 3.107, 13.209], [9.143, 2.091, 22.316], [2.376, 8.201, 17.313], [10.944, -0.292, 19.104], [7.397, 0.796, 22.69], [2.212, 2.987, 17.202], [4.216, 2.15, 18.219], [2.135, 6.45, 18.568], [9.134, 8.982, 13.906], [3.826, 3.561, 17.537], [2.122, 1.871, 14.797], [7.144, 7.41, 12.909], [2.994, 1.906, 12.882], [4.168, 0.662, 13.715], [9.074, 2.754, 13.125], [10.316, 3.99, 15.231], [7.796, 3.036, 15.384], [2.167, 9.637, 11.938], [7.653, 8.714, 13.65], [6.741, 8.462, 15.286], [2.795, 2.876, 15.772], [6.339, 6.424, 15.257], [5.287, 2.63, 11.877], [4.742, 4.007, 14.441], [5.339, 5.42, 14.154], [4.928, 7.043, 16.637], [8.147, 6.059, 15.091]]}, "run_times": ["melt and quench of 2 cells with the learned potential PET-MAD, 64 runs (163 atoms): 3,108 to 7,064 s each on 4 vCPUs (AMD EPYC).", "r²SCAN relaxation, 128 runs (163 atoms): 104 to 1,560 s each on 16 vCPUs (AMD EPYC, Intel Xeon).", "HSE06 single point, 4 runs (163 atoms): 369 to 661 s each on 16 vCPUs (AMD EPYC, Intel Xeon)."]}